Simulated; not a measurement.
{"formula": "K4ScPa3Te8", "space_group": "R-3m", "property": "magnetic ground state among collinear orders", "method": {"name": "r²SCAN+rVV10", "program": "dft", "known_error": "On compounds of Ce, Yb and the actinides in our tests, it told rightly whether a magnet has a net moment or is an antiferromagnet in 29 of 41, and gave moments to 30 of 43 that have no magnetic order. Its competing phases and elements may have used any of our builds. Put on one zero, their energies agreed within 0.13 meV per atom in nine of ten, but about one magnetic run in fifty ended in another state."}, "notes": ["The moments are spins alone, and a site's is that within a sphere whose radius is about 0.4 of its atom's shortest bond.", "A label such as Te1 counts that element's sites, in the structure's order.", "The values with spin–orbit coupling rest on a further run, with no atom moved and the spins started along c. All the others leave it out.", "Few compounds of Pa have been made, so a missing competing phase is likelier than usual.", "A partly filled 5f shell has several states in r²SCAN, and a calculation can end in one that is up to 0.1 eV per atom above the lowest, with another gap and another ranking of the magnetic orders.", "The moments on protactinium are the spins alone, without the orbital moment, which opposes the spin and is usually as large or larger. The real moments on protactinium, and their order, may be quite different, or they may vanish.", "The ground state's band edges weren't searched for again with spin–orbit coupling, so its gap with that may be too wide. The ground state's two gaps alone don't show whether spin–orbit coupling has inverted the bands."], "caution": "Some of these results are doubtful; see the notes after them.", "structure": {"cell": {"a": 8.775, "c": 24.845}, "sites": [["K", "3a", 0, 0, 0], ["K", "9e", 0.5, 0, 0], ["Sc", "3b", 0, 0, 0.5], ["Pa", "9d", 0.5, 0, 0.5], ["Te", "6c", 0, 0, 0.241], ["Te", "18h", 0.1596, 0.8404, 0.5709]], "relaxed_in": "r²SCAN+rVV10", "starting_structure": "a calculated one from the Alexandria database"}, "values": {"magnetic_order": "antiferromagnetic", "kind_of_order_is_decided_in_this_method": true, "net_moment_μB_per_formula_unit": 0.0, "site_moments_μB": {"Sc": [0.17, -0.17], "Pa": [1.45, -1.45], "Te1": [0.04, -0.04]}, "with_spin_orbit": {"sizes_of_spin_moments_μB": {"Sc": 0.18, "Pa": 1.34}}, "without_it_on_the_same_k_points": {"sizes_of_spin_moments_μB": {"Sc": 0.17, "Pa": 1.45}}}, "ground_state": {"method": "r²SCAN+rVV10", "program": "dft", "energy_above_hull_meV_per_atom": 14}, "notes_on_the_results": {"notes": ["By their coarse meshes of k-points, the list's energies can be several meV off.", "Spins are parallel out to 7.60 Å, and opposed in all of the Pa–Pa pairs at 8.66 Å and in none at 8.78 Å. The spins form alternating (001) layers, 8.3 Å apart.", "This is the lowest state found from seven collinear starts. The list's distances and energies, per Pa, are from rougher runs with fewer k-points, on the structure relaxed from parallel spins. With the full k-points, and relaxed only where that promised a gain, this state lies 5.0 meV per Pa below parallel spins. Relaxing this order promised next to no gain, so its structure is the one to which the parallel start relaxed. The list leaves out further states, from +136 up.", "In r²SCAN+rVV10, a gap as narrow as this crystal's is often half the real one, or less."]}}